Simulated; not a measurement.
{"formula": "RbY(TeO3)2", "space_group": "Pnma", "property": "relaxed structure and ground state", "method": {"name": "revPBE+D3", "program": "dft", "in_general": "The crystal is relaxed with density functional theory in a plane-wave PAW code, using revPBE+D3, with spin. That is revPBE, a GGA functional, with the D3(BJ) correction for dispersion forces. DFT starts from a learned potential's guess (PET-MAD or PET-OMat) where that lies near the starting structure, and from the starting structure too where the guess goes far. A few collinear magnetic orders are tried wherever a moment survives, and the relaxation keeps the starting symmetry unless such an order lowers it. All this is at 0 K, for perfectly ordered crystals, without zero-point energy, spin–orbit coupling or a Hubbard U."}, "values": {"volume_Å3_per_atom": 17.97, "density_g_per_cm3": 4.86, "formation_energy_eV_per_atom": -1.858, "band_gap_eV": 3.04, "least_direct_gap_eV": 3.04, "magnetic_order": "none"}, "structure": {"cell": {"a": 13.611, "b": 6.12, "c": 8.629}, "sites": [["Rb", "4c", 0.1382, 0.25, 0.012], ["Y", "4c", 0.4109, 0.25, 0.7835], ["Te", "4c", 0.191, 0.25, 0.5042], ["Te", "4c", 0.418, 0.25, 0.215], ["O", "4c", 0.3272, 0.25, 0.5545], ["O", "4c", 0.4812, 0.25, 0.0199], ["O", "8d", 0.0147, 0.5118, 0.8037], ["O", "8d", 0.1961, 0.0133, 0.3642]], "relaxed_in": "revPBE+D3", "starting_structure": "a measured one from the Crystallography Open Database", "before_relaxation": {"space_group": "Pnma", "cell": {"a": 13.728, "b": 6.041, "c": 8.632}, "sites": [["Rb", "4c", 0.1349, 0.25, 0.0065], ["Y", "4c", 0.4079, 0.25, 0.7876], ["Te", "4c", 0.1952, 0.25, 0.5048], ["Te", "4c", 0.4224, 0.25, 0.2177], ["O", "4c", 0.3275, 0.25, 0.5574], ["O", "4c", 0.4779, 0.25, 0.0215], ["O", "8d", 0.0092, 0.5141, 0.8013], ["O", "8d", 0.1981, 0.0138, 0.3682]]}}, "measured": ["Measured at 298 K: a = 13.728 Å, b = 6.041 Å and c = 8.632 Å (Kim et al., Inorganic Chemistry, 2014; COD 4341955). The relaxed volume is 0.4% larger. In the measured cell, the relaxed fractional coordinates put every atom within 0.08 Å of its measured place."], "notes_on_the_results": {"notes": ["Relaxed RbY(TeO₃)₂: space group Pnma, 40 atoms in the primitive cell, 17.97 Å³ per atom, 4.86 g/cm³", "Neighbours: Rb has 10 O at 2.94 to 3.46 Å. Y has 6 O (1 at 2.25, 2 at 2.26 and 3 at 2.28 Å) [YO₆ octahedron]. Te1 and Te2 have 3 O at 1.88 to 1.90 Å [TeO₃ trigonal pyramid]. O1 and O3 have 1 Te at 1.88 to 1.90 Å, 1 Y at 2.26 to 2.28 Å and 2 Rb at 2.94 to 3.12 Å. O2 has 1 Te at 1.89 Å and 1 Y at 2.25 Å. O4 has 1 Te at 1.89 Å, 1 Y at 2.28 Å and 2 Rb at 3.05 and 3.46 Å. The shortest Rb–Te distance is 3.81 Å and Rb–Y 3.91 Å.", "Formation energy: −1.858 eV per atom, from bcc Rb (space group Im-3m), hcp Y (space group P6_3/mmc), trigonal Te (space group P3_121) and O₂ molecules.", "Magnetism: no moments survive from a start with parallel spins.", "Band gap (revPBE+D3): 3.04 eV, direct, at Γ."]}, "run_times": {"this_calculation": ["The learned potential PET-MAD, first guess at the structure, which DFT may not use (40 atoms): 11 s on 4 vCPUs (Intel Xeon).", "revPBE+D3 single point (40 atoms, 12 k-points, spin-polarised): 23 s on 4 vCPUs (AMD EPYC).", "revPBE+D3 single point (40 atoms, 60 k-points): 14 s on 16 vCPUs (AMD EPYC).", "revPBE+D3 relaxation (40 atoms, 12 k-points, 6 steps): 9 s on 16 vCPUs (AMD EPYC).", "revPBE+D3 single point with band energies (40 atoms, 18 k-points, bands at 80 k-points): 26 s on 16 vCPUs (AMD EPYC).", "revPBE+D3 single point with band energies (40 atoms, 18 k-points, bands at 7 k-points): 48 s on 4 vCPUs (Intel Xeon).", "s-dftd3, D3 dispersion energies at several volumes (40 atoms): 1 s on 4 vCPUs (Intel Xeon).", "Together these used 19 vCPU-minutes."]}}